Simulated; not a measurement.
{"title": "Ta dissolved in Pd₂Si", "series": ["Guests in Pd₂Si, between the sites", "Guests in Pd₂Si, on the Pd site", "Guests in Pd₂Si, on the Si site", "Ta in silicides, between the sites", "Ta in silicides, on a metal's site", "Ta in silicides, on a non-metal's site"], "method": "Plane-wave PAW DFT in our DFT code, in a neutral periodic cell of the ideal crystal, of fixed size, at 0 K, with no zero-point energy or spin–orbit coupling. The learned potential PET-OMat-S 1.0 proposed starting structures, and gives none of the values. r²SCAN relaxed them with quicker settings: a 2×2×2 k-mesh, a smearing of 0.2 eV, coarser grids, larger cores for a host's late metals, and plane waves that fade out around 390 eV. r²SCAN's energies are single points at those structures, on a 6×6×5 mesh (interpolated from a coarser one) with that cutoff at 390 eV and a search for lower electronic and magnetic states, and are extrapolated from a smearing of 0.1 eV to none. PBEsol, RPBE and optB86b-vdW gave single points on the coarse mesh, with spin only where r²SCAN has moments and with those structures stretched to each one's own lattice, and take r²SCAN's correction for the mesh. Tantalum has 13 valence electrons.", "definitions": "A solution energy is that of putting one guest atom in the crystal, and is positive where that costs energy. The guest comes from body-centred cubic Ta. A removed host atom goes to a reservoir at either of two limits. Each is where the host meets that pure element (face-centred cubic Pd; diamond-cubic Si) or, if that comes first, where the other element's vacancies cost nothing. Each method has its own limits, which are named as in r²SCAN. These are outer bounds, which ignore antisites, the host's other compounds and any that the guest would form. A relaxation volume is by how much the defect would swell the crystal at a fixed shape (which the bulk modulus also assumes), from the cell's pressure. The strain energy is roughly what that swelling would take off the solution energy, and hasn't been taken off. A route's highest saddle includes the making of any vacancy, and so is its activation energy in equilibrium, along its easiest direction. Routes and sites that aren't listed aren't compared, and may be lower.", "known_errors": "These solution energies haven't been checked against measurements. Interstitials' barriers in compounds haven't been checked against measurements. In compounds, activation energies were on average 51% off the measured ones, and 9 of 10 were too high. That misses our mark for the values. In tests, a final mesh 1.6 times as dense moved 9 solution energies by 0.03 eV on average (0.9% of their size, and 0.06 eV at most). Cells of twice the size moved 15 solution energies by 0.05 eV on average (1.4% of their size, and 0.19 eV at most). VASP in our DFT code's place moved 9 solution energies by 0.01 eV on average (0.3% of their size, and 0.03 eV at most).", "host": {"name": "Pd₂Si", "structure": "Fe₂P type", "space_group": "P-62m (189)", "r²SCAN lattice constants, Å": [6.468, 6.468, 3.505], "r²SCAN bulk modulus, GPa": 194, "supercell": "108 sites, at least 11.2 Å from their images", "formation energy, eV per atom": {"r²SCAN": -0.69, "PBEsol": -0.76, "RPBE": -0.66, "optB86b-vdW": -0.67}, "r²SCAN mean Bader charges, e": {"Pd": -0.39, "Si": 0.78}, "r²SCAN chemical potentials, in eV from the pure elements'": {"Pd-rich": {"Pd": 0.0, "Si": -2.08}, "Si-rich": {"Pd": -1.04, "Si": 0.0}}}, "sites": {"on the Pd site": {"solution energy, eV": {"against pure Pd": {"r²SCAN": 1.15, "PBEsol": 1.23, "RPBE": 1.1, "optB86b-vdW": 1.19}, "Pd-rich": {"r²SCAN": 1.15, "PBEsol": 1.23, "RPBE": 1.1, "optB86b-vdW": 1.19}, "Si-rich": {"r²SCAN": 0.11, "PBEsol": 0.08, "RPBE": 0.11, "optB86b-vdW": 0.18}}, "agreement": "r²SCAN, PBEsol, RPBE and optB86b-vdW put its value against pure Pd from 1.10 to 1.23 eV, a spread of 11% of r²SCAN's value.", "in r²SCAN": {"guest's nearest atoms' distances, Å": {"Si": [2.71, 2.71, 2.71, 2.72, 2.8], "Pd": [2.79, 2.79, 2.94, 2.94, 2.95, 2.95, 3.17, 3.18, 3.34, 3.38, 3.49, 3.49]}, "guest's Bader charge, e": 1.36, "guest's Bader volume, Å³": 14.1, "guest's moment, μB": 0.0, "relaxation volume, Å³": 3.8, "those distances in the perfect crystal, Å": {"Si": [2.55, 2.65, 2.65, 2.65, 2.65], "Pd": [2.82, 2.82, 2.85, 2.85, 2.85, 2.85]}, "guest's distance from the site, Å": 0.16, "largest move of a host atom, Å": 0.16, "strain energy of the fixed cell, eV": 0.01, "atoms around the guest (x y z from it, Å)": "Si 0.53 -1.89 1.87; Si 0.53 -1.89 -1.87; Si 0.53 1.90 -1.87; Si 0.53 1.90 1.87; Pd 2.07 0.00 1.87; Pd 2.07 0.00 -1.87; Si -2.80 0.00 0.00; Pd -1.88 1.47 1.72; Pd -1.88 1.47 -1.72; Pd -1.89 -1.47 1.72; Pd -1.89 -1.47 -1.72; Pd 2.36 2.12 0.00; Pd 2.37 -2.12 0.00; Pd -0.64 -3.28 0.00; Pd -0.67 3.31 0.00; Pd -0.20 0.01 3.48; Pd -0.20 0.01 -3.49", "each Wyckoff site's energy over the lowest, with the quicker settings, eV": [["3f", 1.3], ["3g", 0.0]]}}, "on the Si site": {"solution energy, eV": {"against pure Si": {"r²SCAN": 1.8, "PBEsol": 2.01, "RPBE": 1.66, "optB86b-vdW": 1.73}, "Pd-rich": {"r²SCAN": -0.28, "PBEsol": -0.28, "RPBE": -0.32, "optB86b-vdW": -0.29}, "Si-rich": {"r²SCAN": 1.8, "PBEsol": 2.01, "RPBE": 1.66, "optB86b-vdW": 1.73}}, "agreement": "r²SCAN, PBEsol, RPBE and optB86b-vdW put its value against pure Si from 1.66 to 2.01 eV, a spread of 19% of r²SCAN's value.", "in r²SCAN": {"guest's nearest atoms' distances, Å": {"Pd": [2.55, 2.55, 2.55, 2.62, 2.63, 2.63, 2.75, 2.75, 2.75], "Si": [3.05]}, "guest's Bader charge, e": 1.62, "guest's Bader volume, Å³": 12.6, "guest's moment, μB": 0.0, "relaxation volume, Å³": 8.8, "those distances in the perfect crystal, Å": {"Pd": [2.41, 2.41, 2.41, 2.65, 2.65, 2.65, 2.65, 2.65, 2.65]}, "guest's distance from the site, Å": 0.4, "largest move of a host atom, Å": 0.3, "strain energy of the fixed cell, eV": 0.03, "atoms around the guest (x y z from it, Å)": "Pd 1.59 -1.97 0.34; Pd -2.50 -0.40 0.33; Pd 0.91 2.36 0.34; Pd -1.49 1.71 -1.32; Pd -0.73 -2.16 -1.31; Pd 2.24 0.45 -1.31; Pd -1.12 1.43 2.06; Pd 1.80 0.25 2.06; Pd -0.68 -1.69 2.06; Si 0.00 0.00 -3.05", "each Wyckoff site's energy over the lowest, with the quicker settings, eV": [["2c", 0.0], ["1b", 1.11]]}}, "added, as an interstitial": {"solution energy, eV": {"r²SCAN": 1.41, "PBEsol": 1.52, "RPBE": 1.28, "optB86b-vdW": 1.41}, "agreement": "r²SCAN, PBEsol, RPBE and optB86b-vdW put it from 1.28 to 1.52 eV, a spread of 17% of r²SCAN's value.", "in r²SCAN": {"form": "The guest lies off the sites, 1.75 Å from the nearest. Empty or shared sites: Si (1.8 Å from the guest), Si (1.8 Å from the guest). An atom of Si (2.6 Å from the guest) lies off the sites, 2.39 Å from an atom of Pd. An atom of Si (2.6 Å from the guest) lies off the sites, 2.39 Å from an atom of Pd.", "guest's nearest atoms' distances, Å": {"Pd": [2.51, 2.52, 2.52, 2.92, 2.92, 2.92, 2.92, 2.93, 2.93], "Si": [2.58, 2.58]}, "guest's Bader charge, e": 1.32, "guest's Bader volume, Å³": 13.5, "guest's moment, μB": 0.0, "relaxation volume, Å³": 21.0, "atoms around the guest (x y z from it, Å)": "Pd 2.43 -0.64 0.00; Pd -1.78 -1.78 0.00; Pd -0.66 2.43 0.00; Si 0.00 0.00 -2.58; Si 0.00 0.00 2.58; Pd -2.30 0.41 -1.76; Pd 0.80 -2.19 -1.76; Pd 0.80 -2.19 1.76; Pd -2.30 0.41 1.76; Pd 1.50 1.80 -1.76; Pd 1.50 1.80 1.76", "strain energy of the fixed cell, eV": 0.18}}}, "compared": {"Pd-rich": {"lowest of these sites": {"r²SCAN": "Si site", "PBEsol": "Si site", "RPBE": "Si site", "optB86b-vdW": "Si site"}, "each route's highest saddle over the guest on its lowest site, eV": {"as an interstitial": {"r²SCAN": 4.07, "PBEsol": 4.39, "RPBE": 3.75, "optB86b-vdW": 4.12}, "by Pd vacancies": {"r²SCAN": 4.55, "PBEsol": 4.85, "RPBE": 4.23, "optB86b-vdW": 4.54}}, "lowest of these routes": {"r²SCAN": "as an interstitial", "PBEsol": "as an interstitial", "RPBE": "as an interstitial", "optB86b-vdW": "as an interstitial"}}, "Si-rich": {"lowest of these sites": {"r²SCAN": "Pd site", "PBEsol": "Pd site", "RPBE": "Pd site", "optB86b-vdW": "Pd site"}, "each route's highest saddle over the guest on its lowest site, eV": {"as an interstitial": {"r²SCAN": 3.68, "PBEsol": 4.02, "RPBE": 3.32, "optB86b-vdW": 3.65}, "by Pd vacancies": {"r²SCAN": 2.09, "PBEsol": 2.19, "RPBE": 1.81, "optB86b-vdW": 2.05}}, "lowest of these routes": {"r²SCAN": "by Pd vacancies", "PBEsol": "by Pd vacancies", "RPBE": "by Pd vacancies", "optB86b-vdW": "by Pd vacancies"}}}, "run_times": ["r²SCAN relaxation of the perfect supercell, in our DFT code (108 atoms): 83 s on 16 vCPUs (AMD EPYC).", "r²SCAN single points at the full cutoff, on the fine mesh with a search for lower electronic states, and on the coarse mesh, in our DFT code, 7 runs (108 to 109 atoms): 28 to 42 s each on one H100.", "single points in PBEsol, RPBE, optB86b-vdW, in our DFT code, 4 runs (108 to 109 atoms): 10 to 22 s each on one H100.", "relaxations of a reference crystal or molecule in each functional, in our DFT code, 8 runs (1 to 9 atoms): 5 to 43 s each on 8 vCPUs (AMD EPYC, Intel Xeon).", "a search for single sites' forms with the learned potential PET-OMat-S 1.0, which only proposes structures, 2 runs (108 atoms): 89 to 101 s each on 4 vCPUs (Intel Xeon).", "r²SCAN relaxations of one site, in our DFT code, 2 runs (108 atoms): 413 to 794 s each on 8 vCPUs (AMD EPYC, Intel Xeon).", "a search for forms and paths with the learned potential PET-OMat-S 1.0, which only proposes structures, 2 runs (109 atoms): 964 to 1,517 s each on 8 vCPUs (AMD EPYC).", "a stretch of the search for the lowest path, which is many r²SCAN relaxations and elastic bands, in our DFT code (109 atoms): 657 s on one H100."]}